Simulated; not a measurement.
{"formula": "NaTl4Np3S8", "space_group": "R-3m", "property": "relaxed structure and formation energy", "method": {"name": "r²SCAN+rVV10", "program": "dft", "known_error": "On compounds of Pa to Cm in our tests, with or without rVV10, it missed over 50 measured formation enthalpies by 0.07 to 0.08 eV per atom and 147 volumes by 2.2% on average."}, "notes": ["A learned potential took the relaxation's first steps, and DFT finished it. No distortion of lower symmetry was looked for, except any that an order of spins or orbitals brings, so the crystal may be unstable against one.", "The values with spin–orbit coupling rest on a further run, with no atom moved and the spins started along c. All the others leave it out. With Pa to Cm we haven't tested the coupling's effect on the formation energy against measurement, and it can differ much between functionals and between programs.", "The hull is built from a list of measured and predicted phases of these elements, in the same method. Most of those were relaxed by a learned potential and then loosely by DFT, which in a few left the potential's cell as it was.", "In our tests the cohesive energies of Th to Cm missed by up to 1 eV per atom.", "Without spin–orbit coupling, which lowers free atoms of Tl, Pb, Bi and Po, the cohesive energy is too high.", "The states at the Fermi level are averaged over about 0.1 eV.", "A label such as Tl1 counts that element's sites, in the structure's order.", "The formation energy is relative to bcc Na, hcp Tl, α-Np and orthorhombic S₈.", "Our list of phases has no other structure of this formula, so none was compared.", "A partly filled 5f shell has several states in r²SCAN, and a calculation can end in one that is up to 0.1 eV per atom above the lowest, with another gap and another ranking of the magnetic orders.", "The moments on neptunium are the spins alone, without the orbital moment, which opposes the spin and is usually as large or larger. The real moments on neptunium, and their order, may be quite different, or they may vanish.", "Neptunium has no stable isotope, so this crystal is radioactive.", "r²SCAN puts the filled 5f levels of neptunium too high and the empty ones too low, which can close a gap, and then makes its magnetic order unreliable.", "r²SCAN+rVV10 can give a metal moments that are too large, or that the real one lacks, and can choose the wrong order."], "caution": "Some of these results are doubtful; see the notes after them.", "values": {"formation_energy_eV_per_atom": -1.341, "energy_above_hull_meV_per_atom": 38, "cohesive_energy_eV_per_atom": 4.46, "band_gap_eV": 0.0, "states_at_fermi_level_per_eV_per_atom": 0.34, "unenhanced_sommerfeld_coefficient_mJ_per_K2_per_mol_of_atoms": 0.8, "density_g_per_cm3": 7.15, "volume_Å3_per_atom": 26.26, "magnetic_order": "ferromagnetic", "kind_of_order_is_decided_in_this_method": false, "net_moment_μB_per_formula_unit": 10.0, "formation_energy_with_spin_orbit_eV_per_atom": -1.291, "band_gap_with_spin_orbit_eV": 0.0, "states_at_fermi_level_with_spin_orbit_per_eV_per_atom": 0.36, "dimensions_of_bonding": 3, "is_polar": false, "nearest_neighbours_Å": {"Np–S": 2.72, "Na–S": 2.86, "Tl–S": 3.14}, "neighbours": {"Na": "6 S at 2.86 Å [NaS₆ octahedron, angles 84 to 96°]", "Tl1": "6 S at 3.14 Å [TlS₆ octahedron, angles 76 to 104°]", "Tl2": "6 S (2 at 3.21 and 4 at 3.27 Å) [TlS₆ octahedron, angles 77 to 103°]", "Np": "6 S (4 at 2.72 and 2 at 2.78 Å) [NpS₆ octahedron, angles 85 to 95°]", "S1": "3 Np at 2.78 Å and 3 Tl at 3.21 Å", "S2": "2 Np at 2.72 Å, 1 Na at 2.86 Å and 3 Tl (1 at 3.14 and 2 at 3.27 Å)"}, "lowest_mixture_of_other_formulas": [{"formula": "Tl4NpS4", "space_group": "C2/m", "share_of_atoms": 0.562, "formation_energy_eV_per_atom": -0.96, "structure_is_from": "Alexandria"}, {"formula": "Np3S5", "space_group": "Pnma", "share_of_atoms": 0.25, "formation_energy_eV_per_atom": -2.07, "structure_is_from": "the Materials Project"}, {"formula": "Na2NpS3", "space_group": "C2/m", "share_of_atoms": 0.188, "formation_energy_eV_per_atom": -1.717, "structure_is_by_analogy": true}], "energy_above_that_mixture_meV_per_atom": 38}, "structure": {"cell": {"a": 8.099, "c": 22.186}, "sites": [["Na", "3a", 0, 0, 0], ["Tl", "3b", 0, 0, 0.5], ["Tl", "9d", 0.5, 0, 0.5], ["Np", "9e", 0.5, 0, 0], ["S", "6c", 0, 0, 0.2656], ["S", "18h", 0.1586, 0.8414, 0.6002]], "relaxed_in": "r²SCAN+rVV10", "before_relaxation": {"source": "a calculated one from the Alexandria database", "space_group": "R-3m", "cell": {"a": 8.121, "c": 22.339}, "sites": [["Na", "3a", 0, 0, 0], ["Tl", "3b", 0, 0, 0.5], ["Tl", "9d", 0.5, 0, 0.5], ["Np", "9e", 0.5, 0, 0], ["S", "6c", 0, 0, 0.2683], ["S", "18h", 0.1566, 0.8434, 0.6018]]}}, "notes_on_the_results": {"notes": ["Through its 6 S, Na shares edges with 6 Tl and 6 Np, and corners with 6 Tl. Through its 6 S, Tl1 shares edges with 6 Tl and 6 Np, and corners with 6 Na. Through its 6 S, Tl2 shares edges with 2 Na, 6 Tl and 4 Np, and corners with 6 Np. Through its 6 S, Np shares edges with 2 Na, 6 Tl and 4 Np, and corners with 6 Tl.", "The magnetic order is undecided, since the lowest states are too close to rank with confidence.", "The gap depends on the order: in r²SCAN+rVV10 and on the same k-points, another state, with opposed spins and no net moment, has a gap of 0.27 eV."]}, "run_times": {"relaxation_and_ground_state": ["The learned potential PET-OMat, first guess at the structure, which DFT may not use (16 atoms): 13 s on 4 vCPUs (Intel Xeon).", "r²SCAN+rVV10 single point (16 atoms, 25 k-points, spin-polarised): 2.0 min on 4 vCPUs (Intel Xeon).", "r²SCAN+rVV10 single point, 8 runs (spin-polarised, light settings): from 25 s (16 atoms, 128 k-points) to 17 min (32 atoms, 64 k-points) on 16 vCPUs, summing to 35 min.", "r²SCAN+rVV10 single point (16 atoms, 675 k-points, spin-polarised): 21 min on 32 vCPUs (AMD EPYC).", "r²SCAN+rVV10 relaxation, 7 runs (spin-polarised): from 2.0 min (16 atoms, 675 k-points, 2 steps) to 80 min (32 atoms, 350 k-points, 2 steps) on 16 vCPUs, summing to 2.1 h.", "r²SCAN+rVV10 relaxation, 3 runs (spin-polarised): from 19 min (16 atoms, 100 k-points, 8 steps) to 33 min (32 atoms, 64 k-points, 8 steps) on 32 vCPUs, summing to 76 min.", "r²SCAN+rVV10 relaxation, with its SCF unconverged (32 atoms, 64 k-points, spin-polarised): 11 min on 16 vCPUs (Intel Xeon).", "r²SCAN+rVV10 single point with band energies, 2 runs (16 atoms, 700 k-points, spin-polarised): 4.6 min (bands at 6 k-points) and 7.1 min (bands at 65 k-points) on 16 vCPUs (Intel Xeon).", "r²SCAN+rVV10 single point with density of states (16 atoms, 4×4×4 k-mesh, 8×8×8 k-mesh for the density of states, spin-polarised): 96 s on 16 vCPUs (Intel Xeon).", "r²SCAN+rVV10+SOC single point with density of states (16 atoms, 4×4×4 k-mesh, 8×8×8 k-mesh for the density of states): 5.7 min on 16 vCPUs (Intel Xeon).", "Together these used 103 vCPU-hours."]}}